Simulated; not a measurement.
{"formula": "LaRu2", "space_group": "Fd-3m", "property": "magnetic ordering temperature, exchange couplings and magnons", "method": {"name": "r²SCAN linear response, with a classical Monte Carlo", "program": "The DFT code and UppASD 6.0.2"}, "notes": ["The spins are turned slightly, with all the electrons free to relax, and the energy is mapped on E = −Σ J e·e over pairs of unit vectors, so a positive J favours parallel spins.", "The Curie–Weiss temperature is much rougher than an ordering temperature, and can have the wrong sign where couplings compete.", "A coupling's neighbours are the number of such pairs that an atom of its first site has, on average.", "The remaining notes are on the crystal's structure and ground state.", "A real form can lie above another if it is made at high pressure or temperature. DFT can also misrank two forms, as r²SCAN puts rutile above anatase, and hcp Co above bcc."], "caution": "Some of these results are doubtful; see the notes after them.", "structure": {"origin_choice": 2, "cell": {"a": 7.69}, "sites": [["La", "8a", 0.125, 0.125, 0.125], ["Ru", "16d", 0.5, 0.5, 0.5]], "relaxed_in": "r²SCAN", "starting_structure": "a measured one from the Crystallography Open Database"}, "values": {"neel_temperature_K": 205, "mean_field_temperature_K": 295, "curie_weiss_temperature_K": 144, "model_keeps_the_order": true, "magnon_bandwidth_meV": 347, "fastest_magnon_speed_km_per_s": 24, "mean_spins_with_what_they_induce_μB": {"Ru": 0.59}, "chief_couplings": [{"pair": "Ru–Ru", "distance_Å": 2.72, "neighbours": 4, "spins": "parallel", "J_meV": 14.1}, {"pair": "Ru–Ru", "distance_Å": 4.71, "neighbours": 4, "spins": "parallel", "J_meV": -4.1}, {"pair": "Ru–Ru", "distance_Å": 4.71, "neighbours": 4, "spins": "opposed", "J_meV": -0.2}, {"pair": "Ru–Ru", "distance_Å": 5.44, "neighbours": 2, "spins": "opposed", "J_meV": 6.9}, {"pair": "Ru–Ru", "distance_Å": 5.44, "neighbours": 4, "spins": "parallel", "J_meV": 3.4}, {"pair": "Ru–Ru", "distance_Å": 5.44, "neighbours": 6, "spins": "67% opposed", "J_meV": -2.5}, {"pair": "Ru–Ru", "distance_Å": 6.08, "neighbours": 8, "spins": "opposed", "J_meV": -0.6}, {"pair": "Ru–Ru", "distance_Å": 7.19, "neighbours": 8, "spins": "opposed", "J_meV": -0.4}, {"pair": "Ru–Ru", "distance_Å": 7.19, "neighbours": 8, "spins": "parallel", "J_meV": -0.2}, {"pair": "Ru–Ru", "distance_Å": 9.42, "neighbours": 24, "spins": "half opposed", "J_meV": {"from": -0.6, "to": 0.3}}]}, "ground_state": {"method": "r²SCAN", "program": "dft", "energy_above_hull_meV_per_atom": 62, "magnetic_order": "antiferromagnetic", "kind_of_order_is_decided_in_this_method": false}, "notes_on_the_results": {"notes": ["The state that began with all its spins parallel has moments of quite other sizes, and lies 0.56 meV per spin above this order in r²SCAN, which is far less than in the model. So its spins don't follow the model, and none of these values can be relied on.", "In this calculation it is a metal.", "All of one atom's couplings add up to: Ru +56.1 meV. In such a sum each counts as positive where it favours this order. The model fades them out between 12 and 24 Å, and each sum is of the faded ones, though the chief couplings are given whole. Pairs that the crystal's symmetry relates have different couplings in this order, which no Heisenberg model on a rigid lattice would give. One cause may be that the order strains the cell, so that the pairs' lengths differ from those listed by up to 0.18 Å. The couplings are therefore averaged for all but the magnons, and then add up to: Ru +76.3 meV. In the model, parallel spins lie 20 meV per spin above this order, with the structure held.", "In the model this order is stable against every small turn, so no spiral, canting or other order lies lower.", "Moments this small change their size as they turn, which the model leaves out, so the temperatures may be wrong by a factor of two or more. Couplings that oppose this order cancel 32% of those that favour it. The Monte Carlo's figure is sensitive to errors in that share.", "The magnons are from linear spin-wave theory without anisotropy. The long waves' speed in the slowest direction couldn't be settled. The higher magnons would be broadened by the electrons' spin flips. The model holds these small moments at a fixed size, so its magnons may be far off.", "The response is on a k-mesh of 500 points, with a smearing of 0.1 eV.", "A metal's distant couplings converge slowly. In our test on 142 metals of up to 16 atoms, by the force theorem, a k-mesh 1.5 times as fine, with the couplings faded out by 36 Å, changed the mean-field temperature by a median 1%. It changed those stiffnesses and magnon speeds that we would give as values by a median 3%, and one in ten by over 14%, and it reversed the order's stability against small turns in 9 of the metals.", "The remaining notes are on the crystal's structure and ground state.", "Another structure of this formula, one built by analogy with a form of LaOs₂, in space group P6_3/mmc, lies 25 meV per atom below the crystal.", "The magnetic order is undecided, since the lowest states are too close to rank with confidence. DFT often gives a metal weak moments that the real one lacks, so this one's may not be real.", "In its magnetic order, a distortion strains the crystal by up to 2.2%, which is averaged out in the structure that is given.", "The ground state leaves out spin–orbit coupling, which is strong on Ru, and can change or remove the moments, and with them the order and any gap."]}, "run_times": {"this_property": ["r²SCAN single point (12 atoms, 64 k-points, spin-polarised, light settings): 13 s on 4 vCPUs (AMD EPYC).", "r²SCAN single point with exchange couplings (12 atoms, 500 k-points, spin-polarised): 19 min on 16 vCPUs (Intel Xeon).", "UppASD, classical Heisenberg Monte Carlo temperature scan with the model's ground state and spin waves (6 spins and 4,626 couplings per cell, supercells of some thousands of spins): 5.5 min on 4 vCPUs (AMD EPYC).", "Together these used 5.5 vCPU-hours."]}}